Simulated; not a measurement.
{"material": "NbB on GaN(0001)", "family": "contacts to nitride semiconductors", "design": {"semiconductor": "GaN", "face": "(0001)", "contact": "NbB"}, "name": "NbB on GaN(0001)", "semiconductor": "GaN", "semiconductor_face": "(0001)", "contact": "NbB", "contact_structure": "relaxed from COD 1511254", "contact_space_group": "Cmcm", "spin": "none, so any magnetic order is left out", "terminating_element": null, "segregated_element": null, "method": "Periodic cells of alternating semiconductor and contact, each with two interfaces and its own orientation of the contact, which takes the strain. The learned potential PET-MAD chose each cell's endings and arrangement. Our DFT code then relaxed all but the semiconductor's middle in r²SCAN (PAW, 480 eV). A barrier joins r²SCAN's Fermi level to the bulk's HSE06 band edges through the electrostatic potential in that middle, with spin–orbit coupling in the valence edge. It is the named face's, and the interface energy is the mean of that face's and the opposite one's. The interface energy is against the bulk semiconductor and the strained contact, whose strain energy is the learned potential's, at the chemical potentials given, which are in the middle of any range that is left free, and against the pure element for any added atoms. That with no reservoir has each cell at the potentials that favour it least, of those that the two crystals allow. A relaxation has settled once its forces are under 0.12 eV/Å and the next step promises under 0.03 eV, or once they are under 0.35 eV/Å and two steps have gained under 0.03 eV.", "check_against_measurements": {"summary": "This method failed its comparison with measurements on such contacts. Against published electron barriers of 13 contacts on GaN and AlN, it was 1.16 eV off (root mean square), though studies of n-type and p-type layers differ by more than that among themselves. Within one study, the difference between two contacts was 1.00 eV off, which is worse than the 0.42 eV of predicting none. AlGaN₂, BN, most compounds and interface energies are unchecked. That comparison came before the search was made to favour stoichiometric faces, and a rerun of most of its cases was still worse than predicting none. The calculated gaps of GaN and AlN are 3.15 and 5.61 eV, against a measured 3.43 (Liu et al., MRS Proceedings) and 6.02 (Physical Review B 82, 075208, 2010). So these values are this method's, and aren't known to be a real contact's.", "properties": {}}, "notes": ["on this polar face the barrier is rough, as the potential's slope in the semiconductor's middle is followed in a straight line to the face", "every interface is clean and at 0 K; the search lets the outer 3 to 4 Å of each crystal mix, which for a reactive metal can take up most or all of the contact, as that may be only 11 Å thick", "the search is short and can miss the lowest arrangement, and the barriers have no image lowering or band bending", "the k-mesh is shifted to leave out the zone's centre, so states at a band's very edge aren't sampled; a negative barrier means that the Fermi level lies in the band, and its size is rough", "VASP supplied the band edges' small steps from the k-mesh to the true extrema, and the spin–orbit shift", "in choosing the cells, any more or less N than a stoichiometric face has was priced at whichever end of the semiconductor's range of chemical potentials favours it least", "the search could add or remove outer atoms, so the element that meets the contact needn't be the one that usually ends this face"], "caution": "Some of these results are doubtful; see the notes after them.", "electron_barrier_eV": 0.84, "hole_barrier_eV": 2.31, "hse06_band_gap_eV": 3.15, "interface_energy_J_per_m2": 1.92, "interface_energy_with_no_reservoir_J_per_m2": 2.77, "values_are": "means over the cells", "cells_without_a_result": 0, "barrier_standard_error_eV": 0.25, "barrier_standard_error_is": "from these cells' scatter", "chemical_potentials_against_the_elements_eV": {"Ga": -0.65, "N": -0.65, "Nb": -0.85, "B": -0.85}, "cells": [{"contact_face": "(021)", "contact_strains_percent": [2.3, -3.3], "area_angstrom2": 70.4, "formula": "B41Ga64N72Nb49", "electron_barrier_eV": 0.59, "hole_barrier_eV": 2.56, "interface_energy_J_per_m2": 1.54, "rough_electron_barrier_at_the_opposite_face_eV": 0.22, "k_mesh": [4, 2, 1], "largest_force_eV_per_angstrom": 0.08, "relaxation_settled": true, "thickest_mixed_layer_angstrom": 0.3, "contact_atoms": 90, "contact_atoms_over_3.6_angstrom_from_the_semiconductors": 58, "structure_from_the_learned_potential": {"lattice_angstrom": [[6.377, 0.0, 0.0], [0.0, 11.045, 0.0], [3.181, 2.352, 36.931]], "species": ["Nb", "Nb", "Nb", "Nb", "Nb", "Nb", "Nb", "Nb", "B", "B", "B", "B", "B", "B", "B", "B", "Nb", "Nb", "Nb", "Nb", "Nb", "Nb", "Nb", "Nb", "N", "N", "N", "N", "N", "N", "N", "N", "Ga", "Ga", "Ga", "Ga", "Ga", "Ga", "Ga", "Ga", "N", "N", "N", "N", "N", "N", "N", "N", "Ga", "Ga", "Ga", "Ga", "Ga", "Ga", "Ga", "Ga", "N", "N", "N", "N", "N", "N", "N", "N", "Ga", "Ga", "Ga", "Ga", "Ga", "Ga", "Ga", "Ga", "N", "N", "N", "N", "N", "N", "N", "N", "Ga", "Ga", "Ga", "Ga", "Ga", "Ga", "Ga", "Ga", "N", "N", "N", "N", "N", "N", "N", "N", "Ga", "Ga", "Ga", "Ga", "Ga", "Ga", "Ga", "Ga", "N", "N", "N", "N", "N", "N", "N", "N", "Ga", "Ga", "Ga", "Ga", "Ga", "Ga", "Ga", "Ga", "N", "N", "N", "N", "N", "N", "N", "N", "Ga", "Ga", "Ga", "Ga", "Ga", "Ga", "Ga", "Ga", "N", "Ga", "Ga", "N", "N", "N", "N", "N", "N", "Ga", "Ga", "N", "Ga", "Ga", "Ga", "Ga", "Nb", "B", "N", "N", "N", "N", "N", "N", "N", "N", "Nb", "Nb", "Nb", "Nb", "Nb", "Nb", "Nb", "Nb", "B", "B", "B", "B", "B", "B", "B", "B", "Nb", "Nb", "Nb", "Nb", "Nb", "Nb", "Nb", "Nb", "B", "B", "B", "B", "B", "B", "B", "B", "Nb", "Nb", "Nb", "Nb", "Nb", "Nb", "Nb", "Nb", "B", "B", "B", "B", "B", "B", "B", "B", "Nb", "Nb", "Nb", "Nb", "Nb", "Nb", "Nb", "Nb", "B", "B", "B", "B", "B", "B", "B", "B"], "cartesian_positions_angstrom": [[4.79, 4.046, -15.41], [1.601, 4.046, -15.41], [0.006, 9.545, -15.407], [3.194, 9.545, -15.407], [4.79, 0.98, -15.193], [1.602, 0.98, -15.193], [3.195, 6.5, -15.11], [0.006, 6.5, -15.11], [3.196, 2.578, -14.373], [0.008, 2.578, -14.373], [1.6, 8.115, -14.3], [4.788, 8.115, -14.3], [1.602, 9.913, -13.722], [4.79, 9.913, -13.722], [0.008, 4.335, -13.691], [3.196, 4.335, -13.691], [3.199, 0.398, -12.801], [0.01, 0.398, -12.801], [4.796, 5.85, -12.637], [1.607, 5.85, -12.637], [4.792, 2.874, -12.616], [1.604, 2.874, -12.616], [3.197, 8.552, -12.591], [0.009, 8.552, -12.591], [1.601, 8.243, -10.856], [4.789, 8.243, -10.857], [3.192, 5.557, -10.805], [0.003, 5.557, -10.805], [3.195, 11.0, -10.739], [0.007, 11.0, -10.739], [4.788, 2.763, -10.564], [1.599, 2.763, -10.564], [1.601, 10.098, -10.087], [4.79, 10.098, -10.087], [1.598, 4.603, -10.026], [4.786, 4.603, -10.026], [0.006, 1.811, -10.013], [3.194, 1.811, -10.013], [0.007, 7.316, -10.014], [3.195, 7.316, -10.014], [4.786, 10.112, -8.149], [1.598, 10.112, -8.149], [1.597, 4.627, -8.108], [0.004, 7.378, -8.113], [4.785, 4.627, -8.108], [3.192, 7.378, -8.113], [6.379, 1.825, -8.091], [3.191, 1.825, -8.091], [1.597, 2.76, -7.452], [4.785, 2.76, -7.452], [3.192, 11.03, -7.459], [0.003, 11.03, -7.459], [1.598, 8.298, -7.446], [4.786, 8.298, -7.446], [0.003, 5.532, -7.435], [3.191, 5.532, -7.435], [0.001, -0.006, -5.522], [3.19, 11.039, -5.522], [1.595, 2.764, -5.517], [6.378, 5.526, -5.511], [4.784, 2.764, -5.517], [3.19, 5.526, -5.511], [1.596, 8.284, -5.518], [4.784, 8.284, -5.518], [4.784, 10.127, -4.857], [1.596, 10.127, -4.857], [6.378, 1.84, -4.863], [4.784, 4.601, -4.856], [3.19, 1.84, -4.863], [1.596, 4.601, -4.856], [6.379, 7.366, -4.855], [3.19, 7.366, -4.855], [4.783, 10.125, -2.917], [1.594, 10.125, -2.917], [6.377, 1.841, -2.917], [4.783, 4.602, -2.917], [3.188, 1.841, -2.917], [1.594, 4.602, -2.917], [6.377, 7.363, -2.917], [3.188, 7.363, -2.917], [0.0, 0.0, -2.277], [3.188, 11.045, -2.277], [1.594, 2.761, -2.277], [6.377, 5.522, -2.277], [4.783, 2.761, -2.277], [3.188, 5.522, -2.277], [1.594, 8.284, -2.277], [4.783, 8.284, -2.277], [0.0, 0.0, -0.32], [3.188, 11.045, -0.32], [1.594, 2.761, -0.32], [6.377, 5.522, -0.32], [4.783, 2.761, -0.32], [3.188, 5.522, -0.32], [1.594, 8.284, -0.32], [4.783, 8.284, -0.32], [4.783, 10.125, 0.32], [1.594, 10.125, 0.32], [6.377, 1.841, 0.32], [4.783, 4.602, 0.32], [3.188, 1.841, 0.32], [1.594, 4.602, 0.32], [6.377, 7.363, 0.32], [3.188, 7.363, 0.32], [4.783, 10.125, 2.277], [1.594, 10.125, 2.277], [6.377, 1.841, 2.277], [4.783, 4.602, 2.277], [3.188, 1.841, 2.277], [1.594, 4.602, 2.277], [6.377, 7.363, 2.277], [3.188, 7.363, 2.277], [0.0, 0.0, 2.917], [3.188, 11.045, 2.917], [1.594, 2.761, 2.917], [6.377, 5.522, 2.917], [4.783, 2.761, 2.917], [3.188, 5.522, 2.917], [1.594, 8.284, 2.917], [4.783, 8.284, 2.917], [-0.001, 0.046, 4.872], [3.187, 11.08, 4.881], [1.597, 2.748, 4.937], [6.376, 5.455, 4.879], [4.778, 2.748, 4.937], [3.187, 5.503, 4.916], [1.6, 8.3, 4.868], [4.774, 8.299, 4.868], [4.788, 10.174, 5.443], [1.586, 10.174, 5.444], [6.376, 1.86, 5.593], [4.773, 4.574, 5.558], [3.187, 1.849, 5.59], [1.602, 4.573, 5.559], [6.376, 7.315, 5.331], [3.187, 7.354, 5.444], [-0.002, 7.271, 7.239], [1.49, 8.311, 7.751], [4.882, 8.31, 7.751], [4.804, 10.167, 7.386], [1.568, 10.168, 7.386], [4.76, 4.565, 7.585], [1.612, 4.564, 7.586], [6.374, 1.856, 7.646], [3.186, 7.388, 7.466], [1.598, 2.736, 8.307], [4.773, 2.736, 8.307], [3.186, 1.822, 7.655], [6.374, 5.502, 8.072], [3.186, 10.967, 8.131], [6.374, 11.01, 8.176], [3.186, 5.544, 8.181], [3.187, 8.153, 9.908], [6.375, 7.423, 9.857], [5.159, 8.142, 9.737], [1.214, 8.142, 9.739], [3.186, 10.457, 9.973], [6.376, 5.935, 10.008], [6.375, 10.815, 10.072], [3.188, 5.953, 10.094], [1.605, 2.696, 10.516], [4.77, 2.697, 10.516], [4.862, 9.791, 11.244], [1.507, 9.792, 11.244], [3.186, 4.174, 11.197], [6.375, 4.158, 11.216], [3.187, 1.197, 11.33], [6.375, 1.331, 11.34], [4.796, 6.716, 11.461], [1.575, 6.715, 11.462], [3.184, 8.344, 12.3], [4.756, 2.763, 12.303], [1.616, 2.763, 12.303], [6.371, 8.321, 12.445], [4.771, 4.582, 12.914], [1.601, 4.581, 12.914], [3.185, 10.098, 12.969], [6.374, 10.051, 13.047], [4.784, 0.665, 13.731], [1.588, 0.665, 13.731], [3.186, 6.161, 13.786], [6.374, 6.156, 13.784], [6.374, 3.124, 13.975], [3.186, 3.12, 13.988], [1.604, 8.632, 14.035], [4.765, 8.632, 14.035], [1.591, 4.697, 14.838], [4.779, 4.697, 14.838], [3.185, 10.261, 14.834], [6.374, 10.247, 14.859], [1.591, 6.495, 15.548], [4.781, 6.495, 15.547], [3.186, 0.971, 15.522], [6.374, 0.97, 15.53], [1.592, 2.555, 16.356], [4.78, 2.555, 16.356], [3.186, 8.079, 16.389], [6.374, 8.079, 16.386], [1.593, 10.553, 16.59], [4.778, 10.553, 16.59], [3.186, 5.025, 16.586], [6.374, 5.024, 16.584], [1.591, 6.614, 17.428], [4.78, 6.614, 17.428], [3.186, 1.098, 17.412], [6.374, 1.097, 17.413], [1.592, 8.409, 18.133], [4.781, 8.409, 18.133], [3.187, 2.878, 18.106], [6.375, 2.877, 18.106], [1.593, 4.472, 18.933], [4.781, 4.472, 18.933], [3.186, 9.99, 18.969], [6.375, 9.99, 18.969], [1.592, 1.416, 19.156], [4.781, 1.416, 19.156], [3.186, 6.947, 19.175], [6.375, 6.947, 19.174], [1.592, 8.531, 20.033], [4.78, 8.531, 20.033], [3.187, 3.006, 19.98], [6.375, 3.006, 19.98], [1.593, 10.295, 20.729], [4.781, 10.295, 20.729], [3.188, 4.802, 20.678], [6.376, 4.802, 20.678]]}, "structure_relaxed_in_r2scan": {"lattice_angstrom": [[6.377, 0.0, 0.0], [0.0, 11.045, 0.0], [3.186, 2.374, 37.002]], "species": ["Nb", "Nb", "Nb", "Nb", "Nb", "Nb", "Nb", "Nb", "B", "B", "B", "B", "B", "B", "B", "B", "Nb", "Nb", "Nb", "Nb", "Nb", "Nb", "Nb", "Nb", "N", "N", "N", "N", "N", "N", "N", "N", "Ga", "Ga", "Ga", "Ga", "Ga", "Ga", "Ga", "Ga", "N", "N", "N", "N", "N", "N", "N", "N", "Ga", "Ga", "Ga", "Ga", "Ga", "Ga", "Ga", "Ga", "N", "N", "N", "N", "N", "N", "N", "N", "Ga", "Ga", "Ga", "Ga", "Ga", "Ga", "Ga", "Ga", "N", "N", "N", "N", "N", "N", "N", "N", "Ga", "Ga", "Ga", "Ga", "Ga", "Ga", "Ga", "Ga", "N", "N", "N", "N", "N", "N", "N", "N", "Ga", "Ga", "Ga", "Ga", "Ga", "Ga", "Ga", "Ga", "N", "N", "N", "N", "N", "N", "N", "N", "Ga", "Ga", "Ga", "Ga", "Ga", "Ga", "Ga", "Ga", "N", "N", "N", "N", "N", "N", "N", "N", "Ga", "Ga", "Ga", "Ga", "Ga", "Ga", "Ga", "Ga", "N", "Ga", "Ga", "N", "N", "N", "N", "N", "N", "Ga", "Ga", "N", "Ga", "Ga", "Ga", "Ga", "Nb", "B", "N", "N", "N", "N", "N", "N", "N", "N", "Nb", "Nb", "Nb", "Nb", "Nb", "Nb", "Nb", "Nb", "B", "B", "B", "B", "B", "B", "B", "B", "Nb", "Nb", "Nb", "Nb", "Nb", "Nb", "Nb", "Nb", "B", "B", "B", "B", "B", "B", "B", "B", "Nb", "Nb", "Nb", "Nb", "Nb", "Nb", "Nb", "Nb", "B", "B", "B", "B", "B", "B", "B", "B", "Nb", "Nb", "Nb", "Nb", "Nb", "Nb", "Nb", "Nb", "B", "B", "B", "B", "B", "B", "B", "B"], "cartesian_positions_angstrom": [[4.785, 3.969, -15.433], [1.597, 3.969, -15.433], [0.002, 9.468, -15.402], [3.191, 9.466, -15.401], [4.786, 0.919, -15.202], [1.596, 0.919, -15.202], [3.191, 6.429, -15.132], [0.002, 6.431, -15.135], [3.191, 2.495, -14.396], [0.003, 2.494, -14.393], [1.596, 8.035, -14.318], [4.785, 8.035, -14.318], [1.597, 9.836, -13.743], [4.784, 9.836, -13.743], [0.003, 4.249, -13.738], [3.192, 4.251, -13.739], [3.191, 0.339, -12.83], [0.002, 0.342, -12.839], [4.789, 5.725, -12.735], [1.599, 5.725, -12.735], [4.784, 2.801, -12.643], [1.598, 2.801, -12.642], [3.191, 8.478, -12.603], [0.002, 8.482, -12.601], [1.594, 8.272, -10.787], [4.783, 8.272, -10.787], [3.188, 5.568, -10.788], [-0.001, 5.567, -10.788], [3.189, 10.992, -10.713], [0.001, 10.992, -10.712], [4.783, 2.769, -10.56], [1.595, 2.769, -10.56], [1.594, 10.106, -10.072], [4.784, 10.106, -10.072], [1.593, 4.615, -10.051], [4.782, 4.615, -10.05], [0.0, 1.803, -10.062], [3.189, 1.805, -10.06], [-0.0, 7.329, -10.017], [3.188, 7.33, -10.016], [4.783, 10.117, -8.105], [1.594, 10.117, -8.105], [1.594, 4.621, -8.099], [-0.0, 7.371, -8.088], [4.782, 4.621, -8.099], [3.188, 7.371, -8.088], [6.377, 1.827, -8.09], [3.188, 1.826, -8.089], [1.594, 2.754, -7.478], [4.783, 2.754, -7.478], [3.189, 11.039, -7.462], [0.0, 11.039, -7.462], [1.594, 8.296, -7.45], [4.783, 8.296, -7.45], [-0.0, 5.524, -7.448], [3.188, 5.524, -7.448], [0.0, -0.002, -5.507], [3.188, 11.043, -5.507], [1.594, 2.766, -5.516], [6.377, 5.526, -5.504], [4.783, 2.766, -5.516], [3.188, 5.526, -5.503], [1.594, 8.284, -5.504], [4.783, 8.284, -5.504], [4.783, 10.128, -4.867], [1.594, 10.128, -4.867], [6.377, 1.844, -4.876], [4.782, 4.6, -4.868], [3.188, 1.844, -4.876], [1.594, 4.6, -4.868], [6.377, 7.365, -4.865], [3.188, 7.365, -4.865], [4.783, 10.125, -2.917], [1.594, 10.125, -2.917], [6.377, 1.841, -2.917], [4.783, 4.602, -2.917], [3.188, 1.841, -2.917], [1.594, 4.602, -2.917], [6.377, 7.363, -2.917], [3.188, 7.363, -2.917], [0.0, 0.0, -2.277], [3.188, 11.045, -2.277], [1.594, 2.761, -2.277], [6.377, 5.522, -2.277], [4.783, 2.761, -2.277], [3.188, 5.522, -2.277], [1.594, 8.284, -2.277], [4.783, 8.284, -2.277], [0.0, 0.0, -0.32], [3.188, 11.045, -0.32], [1.594, 2.761, -0.32], [6.377, 5.522, -0.32], [4.783, 2.761, -0.32], [3.188, 5.522, -0.32], [1.594, 8.284, -0.32], [4.783, 8.284, -0.32], [4.783, 10.125, 0.32], [1.594, 10.125, 0.32], [6.377, 1.841, 0.32], [4.783, 4.602, 0.32], [3.188, 1.841, 0.32], [1.594, 4.602, 0.32], [6.377, 7.363, 0.32], [3.188, 7.363, 0.32], [4.783, 10.125, 2.277], [1.594, 10.125, 2.277], [6.377, 1.841, 2.277], [4.783, 4.602, 2.277], [3.188, 1.841, 2.277], [1.594, 4.602, 2.277], [6.377, 7.363, 2.277], [3.188, 7.363, 2.277], [0.0, 0.0, 2.917], [3.188, 11.045, 2.917], [1.594, 2.761, 2.917], [6.377, 5.522, 2.917], [4.783, 2.761, 2.917], [3.188, 5.522, 2.917], [1.594, 8.284, 2.917], [4.783, 8.284, 2.917], [-0.0, 0.038, 4.85], [3.188, 11.07, 4.859], [1.598, 2.757, 4.896], [6.377, 5.469, 4.858], [4.779, 2.757, 4.896], [3.188, 5.515, 4.889], [1.6, 8.296, 4.852], [4.777, 8.296, 4.852], [4.791, 10.17, 5.466], [1.586, 10.17, 5.466], [6.377, 1.86, 5.59], [4.774, 4.579, 5.566], [3.188, 1.849, 5.587], [1.602, 4.579, 5.566], [6.377, 7.32, 5.372], [3.188, 7.359, 5.473], [-0.0, 7.278, 7.275], [1.495, 8.315, 7.819], [4.882, 8.315, 7.819], [4.81, 10.158, 7.391], [1.567, 10.158, 7.391], [4.765, 4.581, 7.543], [1.612, 4.581, 7.544], [6.377, 1.84, 7.557], [3.188, 7.399, 7.463], [1.603, 2.721, 8.293], [4.774, 2.721, 8.293], [3.188, 1.805, 7.556], [6.377, 5.481, 8.097], [3.188, 10.984, 8.144], [6.377, 11.034, 8.197], [3.188, 5.53, 8.193], [3.188, 8.168, 9.972], [6.377, 7.428, 9.899], [5.169, 8.168, 9.793], [1.208, 8.168, 9.793], [3.188, 10.536, 10.003], [6.377, 5.928, 10.031], [6.377, 10.86, 10.096], [3.188, 5.923, 10.096], [1.62, 2.751, 10.248], [4.756, 2.751, 10.248], [4.863, 9.845, 11.283], [1.514, 9.845, 11.283], [3.188, 4.127, 11.271], [6.377, 4.09, 11.289], [3.189, 1.266, 11.397], [6.377, 1.381, 11.428], [4.797, 6.648, 11.48], [1.58, 6.648, 11.48], [3.188, 8.347, 12.337], [4.776, 2.788, 12.571], [1.601, 2.788, 12.571], [6.377, 8.329, 12.411], [4.775, 4.545, 13.028], [1.601, 4.545, 13.028], [3.188, 10.116, 13.04], [6.377, 10.099, 13.076], [4.786, 0.657, 13.85], [1.591, 0.657, 13.85], [3.188, 6.136, 13.854], [6.377, 6.134, 13.852], [6.377, 3.108, 14.138], [3.188, 3.094, 14.135], [1.601, 8.634, 14.059], [4.775, 8.634, 14.059], [1.595, 4.721, 14.947], [4.782, 4.721, 14.947], [3.188, 10.232, 14.904], [6.377, 10.226, 14.918], [1.593, 6.479, 15.613], [4.784, 6.479, 15.613], [3.188, 0.96, 15.603], [6.377, 0.961, 15.607], [1.594, 2.528, 16.466], [4.783, 2.528, 16.466], [3.188, 8.061, 16.444], [6.377, 8.059, 16.442], [1.595, 10.538, 16.654], [4.782, 10.538, 16.654], [3.188, 5.02, 16.67], [6.377, 5.019, 16.675], [1.595, 6.607, 17.495], [4.782, 6.607, 17.495], [3.188, 1.056, 17.498], [6.377, 1.056, 17.499], [1.593, 8.386, 18.186], [4.784, 8.386, 18.186], [3.188, 2.853, 18.19], [6.377, 2.852, 18.193], [1.594, 4.437, 19.011], [4.783, 4.437, 19.011], [3.188, 9.948, 19.042], [6.377, 9.947, 19.045], [1.594, 1.385, 19.236], [4.782, 1.385, 19.236], [3.188, 6.926, 19.232], [6.377, 6.926, 19.233], [1.594, 8.492, 20.098], [4.783, 8.492, 20.098], [3.188, 2.972, 20.056], [6.377, 2.973, 20.054], [1.594, 10.248, 20.789], [4.783, 10.248, 20.789], [3.188, 4.745, 20.741], [6.377, 4.745, 20.74]]}}, {"contact_face": "(111)", "contact_strains_percent": [1.9, -2.5], "area_angstrom2": 61.6, "formula": "B35Ga56N60Nb35", "electron_barrier_eV": 1.1, "hole_barrier_eV": 2.06, "interface_energy_J_per_m2": 2.29, "rough_electron_barrier_at_the_opposite_face_eV": 0.92, "depth_of_the_deepest_atom_whose_bonding_differs_from_the_bulks_angstrom": 5.1, "k_mesh": [6, 2, 1], "largest_force_eV_per_angstrom": 0.065, "relaxation_settled": true, "thickest_mixed_layer_angstrom": 0.8, "contact_atoms": 70, "contact_atoms_over_3.6_angstrom_from_the_semiconductors": 36, "structure_from_the_learned_potential": {"lattice_angstrom": [[0.0, 5.523, 0.0], [-11.159, -2.761, 0.0], [-4.153, -2.08, 34.911]], "species": ["B", "B", "B", "Nb", "Nb", "Nb", "Nb", "Nb", "Nb", "B", "B", "B", "B", "B", "B", "Nb", "Nb", "Nb", "N", "N", "Nb", "Nb", "B", "B", "N", "N", "N", "N", "N", "N", "N", "Ga", "Ga", "Ga", "Ga", "Ga", "Ga", "Ga", "N", "N", "N", "N", "N", "N", "N", "Ga", "Ga", "Ga", "Ga", "Ga", "Ga", "Ga", "N", "N", "N", "N", "N", "N", "N", "Ga", "Ga", "Ga", "Ga", "Ga", "Ga", "Ga", "N", "N", "N", "N", "N", "N", "N", "Ga", "Ga", "Ga", "Ga", "Ga", "Ga", "Ga", "N", "N", "N", "N", "N", "N", "N", "Ga", "Ga", "Ga", "Ga", "Ga", "Ga", "Ga", "N", "N", "N", "N", "N", "N", "N", "Ga", "Ga", "Ga", "Ga", "Ga", "Ga", "Ga", "N", "N", "N", "N", "N", "N", "N", "Ga", "Ga", "Ga", "Ga", "Ga", "Ga", "Ga", "N", "N", "N", "N", "Ga", "N", "Ga", "Ga", "Ga", "Ga", "N", "Ga", "Ga", "N", "N", "N", "Nb", "B", "B", "Nb", "B", "Nb", "Nb", "Nb", "Nb", "B", "B", "B", "B", "B", "B", "Nb", "Nb", "Nb", "Nb", "Nb", "Nb", "B", "B", "B", "B", "B", "B", "Nb", "Nb", "Nb", "Nb", "Nb", "Nb", "B", "B", "B", "B", "B", "B", "Nb", "Nb", "Nb", "Nb", "Nb", "Nb", "B", "B", "B"], "cartesian_positions_angstrom": [[-7.213, 0.025, -15.466], [-3.508, 2.8, -15.444], [-10.936, 2.809, -15.428], [-2.077, 4.743, -15.272], [-9.537, -0.786, -15.267], [-5.824, 1.957, -15.231], [-5.019, -0.847, -14.928], [-8.758, 1.921, -14.765], [-1.321, 1.98, -14.684], [-3.566, 1.163, -14.679], [-7.331, -1.634, -14.645], [-11.057, 1.192, -14.572], [-4.802, 0.9, -13.415], [-8.644, -1.581, -13.29], [-1.24, 3.86, -13.252], [-3.795, 2.963, -13.0], [-11.035, -2.543, -12.966], [-6.956, -0.031, -12.93], [-4.829, -0.523, -12.857], [-8.34, 1.41, -12.671], [-2.802, 0.175, -12.619], [-10.114, 0.182, -12.585], [-1.471, 2.426, -12.232], [-8.28, 2.725, -12.1], [-4.693, 2.781, -10.869], [-6.47, 0.028, -10.77], [-11.112, 2.739, -10.737], [-1.561, 2.676, -10.712], [-7.986, 2.843, -10.672], [-3.126, 0.0, -10.618], [-9.641, 0.011, -10.572], [-4.829, -0.914, -10.182], [-6.304, 1.87, -10.166], [-1.521, 4.553, -10.057], [-3.208, 1.862, -10.013], [-7.998, -0.85, -9.999], [-0.009, 1.754, -9.955], [-9.581, 1.847, -9.951], [-6.362, 1.863, -8.187], [-4.796, -0.913, -8.185], [-1.574, 4.575, -8.117], [-3.191, 1.85, -8.095], [-7.971, -0.91, -8.078], [-0.01, 1.817, -8.043], [-9.555, 1.847, -8.045], [-3.198, -0.016, -7.503], [-6.358, 0.025, -7.492], [-4.793, 2.788, -7.482], [-7.939, 2.767, -7.455], [-9.564, -0.007, -7.422], [-1.602, 2.753, -7.424], [-0.007, 5.503, -7.406], [-9.564, -0.003, -5.49], [-6.369, 0.01, -5.535], [-7.96, 2.762, -5.513], [-3.19, -0.004, -5.541], [-4.785, 2.768, -5.531], [-0.003, -0.007, -5.482], [-1.598, 2.76, -5.494], [-0.0, 1.841, -4.854], [-7.958, -0.917, -4.868], [-9.556, 1.842, -4.858], [-4.781, -0.916, -4.874], [-6.369, 1.843, -4.866], [-1.606, 4.602, -4.858], [-3.197, 1.835, -4.873], [0.0, 1.841, -2.917], [-7.971, -0.92, -2.917], [-9.565, 1.841, -2.917], [-4.783, -0.92, -2.917], [-6.377, 1.841, -2.917], [-1.594, 4.602, -2.917], [-3.188, 1.841, -2.917], [-9.565, 0.0, -2.277], [-6.377, 0.0, -2.277], [-7.971, 2.761, -2.277], [-3.188, 0.0, -2.277], [-4.783, 2.761, -2.277], [0.0, 0.0, -2.277], [-1.594, 2.761, -2.277], [-9.565, 0.0, -0.32], [-6.377, 0.0, -0.32], [-7.971, 2.761, -0.32], [-3.188, 0.0, -0.32], [-4.783, 2.761, -0.32], [0.0, 0.0, -0.32], [-1.594, 2.761, -0.32], [0.0, 1.841, 0.32], [-7.971, -0.92, 0.32], [-9.565, 1.841, 0.32], [-4.783, -0.92, 0.32], [-6.377, 1.841, 0.32], [-1.594, 4.602, 0.32], [-3.188, 1.841, 0.32], [0.0, 1.841, 2.277], [-7.971, -0.92, 2.277], [-9.565, 1.841, 2.277], [-4.783, -0.92, 2.277], [-6.377, 1.841, 2.277], [-1.594, 4.602, 2.277], [-3.188, 1.841, 2.277], [-9.565, 0.0, 2.917], [-6.377, 0.0, 2.917], [-7.971, 2.761, 2.917], [-3.188, 0.0, 2.917], [-4.783, 2.761, 2.917], [0.0, 0.0, 2.917], [-1.594, 2.761, 2.917], [-9.598, -0.015, 4.871], [-6.369, -0.002, 4.875], [-7.982, 2.759, 4.868], [-3.177, 0.003, 4.898], [-4.743, 2.757, 4.865], [-0.036, 0.003, 4.891], [-1.593, 2.774, 4.914], [-0.019, 1.831, 5.562], [-7.986, -0.909, 5.469], [-9.594, 1.832, 5.466], [-4.768, -0.934, 5.506], [-6.347, 1.863, 5.46], [-1.61, 4.602, 5.522], [-3.172, 1.835, 5.568], [-6.329, 1.898, 7.392], [-9.608, 1.822, 7.394], [-7.998, -0.902, 7.433], [-4.776, -0.936, 7.445], [-4.754, 2.788, 8.252], [-0.021, 1.793, 7.528], [-7.975, 2.734, 7.914], [-6.378, 0.046, 7.936], [-9.589, 0.017, 8.081], [-11.104, -2.793, 8.306], [-3.121, 1.818, 7.522], [-3.316, 0.005, 8.368], [-1.585, 2.663, 8.384], [-8.198, 2.579, 9.78], [-6.375, 0.233, 9.819], [-9.777, -0.054, 10.039], [-4.253, 1.44, 10.733], [-5.61, -0.517, 10.775], [-9.354, 2.444, 10.647], [-0.459, 4.178, 10.672], [-1.978, 2.292, 10.616], [-7.889, -1.164, 10.89], [-7.124, 1.568, 11.29], [-3.406, 4.195, 11.136], [-10.941, -1.337, 11.223], [-9.473, 0.658, 11.359], [-2.075, 0.64, 11.324], [-5.736, 3.417, 11.488], [-3.347, 0.513, 12.759], [-10.802, 0.516, 12.766], [-7.067, 3.33, 12.867], [-9.373, 2.477, 12.985], [-5.618, -0.275, 13.073], [-1.934, 2.463, 12.957], [-4.865, 2.444, 13.436], [-1.164, 5.185, 13.389], [-8.599, -0.305, 13.434], [-3.442, 4.375, 13.592], [-7.184, 1.644, 13.667], [-10.908, -1.149, 13.609], [-4.771, 4.262, 15.038], [-1.068, 1.499, 14.995], [-8.512, 1.519, 15.026], [-3.353, 0.686, 15.196], [-10.811, 0.686, 15.185], [-7.081, 3.462, 15.231], [-6.307, 0.67, 15.685], [-2.592, 3.424, 15.659], [-10.042, -2.096, 15.654], [-4.885, 2.606, 15.871], [-1.174, -0.162, 15.836], [-8.621, -0.156, 15.852], [-6.21, 2.496, 17.246], [-2.503, -0.268, 17.229], [-9.95, -0.267, 17.233], [-4.791, -1.073, 17.446], [-1.089, 1.678, 17.423], [-8.516, 1.666, 17.406], [-7.75, -1.102, 17.874], [-4.024, 1.655, 17.914], [-11.482, 1.642, 17.885], [-6.316, 0.826, 18.091], [-2.616, 3.593, 18.079], [-10.067, -1.924, 18.051]]}, "structure_relaxed_in_r2scan": {"lattice_angstrom": [[0.0, 5.523, 0.0], [-11.159, -2.761, 0.0], [-4.171, -2.027, 34.932]], "species": ["B", "B", "B", "Nb", "Nb", "Nb", "Nb", "Nb", "Nb", "B", "B", "B", "B", "B", "B", "Nb", "Nb", "Nb", "N", "N", "Nb", "Nb", "B", "B", "N", "N", "N", "N", "N", "N", "N", "Ga", "Ga", "Ga", "Ga", "Ga", "Ga", "Ga", "N", "N", "N", "N", "N", "N", "N", "Ga", "Ga", "Ga", "Ga", "Ga", "Ga", "Ga", "N", "N", "N", "N", "N", "N", "N", "Ga", "Ga", "Ga", "Ga", "Ga", "Ga", "Ga", "N", "N", "N", "N", "N", "N", "N", "Ga", "Ga", "Ga", "Ga", "Ga", "Ga", "Ga", "N", "N", "N", "N", "N", "N", "N", "Ga", "Ga", "Ga", "Ga", "Ga", "Ga", "Ga", "N", "N", "N", "N", "N", "N", "N", "Ga", "Ga", "Ga", "Ga", "Ga", "Ga", "Ga", "N", "N", "N", "N", "N", "N", "N", "Ga", "Ga", "Ga", "Ga", "Ga", "Ga", "Ga", "N", "N", "N", "N", "Ga", "N", "Ga", "Ga", "Ga", "Ga", "N", "Ga", "Ga", "N", "N", "N", "Nb", "B", "B", "Nb", "B", "Nb", "Nb", "Nb", "Nb", "B", "B", "B", "B", "B", "B", "Nb", "Nb", "Nb", "Nb", "Nb", "Nb", "B", "B", "B", "B", "B", "B", "Nb", "Nb", "Nb", "Nb", "Nb", "Nb", "B", "B", "B", "B", "B", "B", "Nb", "Nb", "Nb", "Nb", "Nb", "Nb", "B", "B", "B"], "cartesian_positions_angstrom": [[-7.202, 0.023, -15.473], [-3.472, 2.789, -15.47], [-10.915, 2.797, -15.452], [-2.053, 4.736, -15.302], [-9.508, -0.793, -15.285], [-5.78, 1.945, -15.272], [-4.983, -0.86, -14.961], [-8.73, 1.914, -14.779], [-1.297, 1.97, -14.675], [-3.542, 1.152, -14.711], [-7.297, -1.629, -14.652], [-11.026, 1.186, -14.606], [-4.777, 0.902, -13.446], [-8.612, -1.584, -13.287], [-1.249, 3.857, -13.27], [-3.805, 2.975, -13.03], [-11.015, -2.544, -13.012], [-6.929, -0.015, -12.948], [-4.827, -0.536, -12.891], [-8.256, 1.427, -12.692], [-2.82, 0.165, -12.604], [-10.092, 0.232, -12.627], [-1.446, 2.466, -12.238], [-8.289, 2.728, -12.094], [-4.711, 2.787, -10.836], [-6.465, 0.026, -10.77], [-11.133, 2.744, -10.71], [-1.572, 2.676, -10.707], [-8.005, 2.832, -10.658], [-3.136, -0.009, -10.607], [-9.653, 0.02, -10.578], [-4.839, -0.918, -10.166], [-6.326, 1.871, -10.172], [-1.523, 4.548, -10.054], [-3.218, 1.865, -10.028], [-8.015, -0.847, -10.022], [-0.014, 1.76, -9.97], [-9.595, 1.853, -9.963], [-6.37, 1.86, -8.174], [-4.801, -0.911, -8.163], [-1.583, 4.576, -8.099], [-3.195, 1.847, -8.09], [-7.977, -0.908, -8.08], [-0.012, 1.822, -8.033], [-9.563, 1.847, -8.04], [-3.202, -0.014, -7.5], [-6.37, 0.024, -7.493], [-4.798, 2.782, -7.487], [-7.947, 2.77, -7.463], [-9.569, -0.006, -7.429], [-1.606, 2.751, -7.428], [-0.011, 5.507, -7.413], [-9.566, -0.002, -5.488], [-6.374, 0.01, -5.528], [-7.964, 2.763, -5.51], [-3.193, -0.003, -5.532], [-4.788, 2.768, -5.526], [-0.005, -0.007, -5.478], [-1.601, 2.759, -5.489], [-0.003, 1.84, -4.859], [-7.962, -0.917, -4.872], [-9.559, 1.842, -4.863], [-4.786, -0.917, -4.878], [-6.373, 1.843, -4.871], [-1.607, 4.601, -4.862], [-3.2, 1.836, -4.875], [0.0, 1.841, -2.917], [-7.971, -0.92, -2.917], [-9.565, 1.841, -2.917], [-4.783, -0.92, -2.917], [-6.377, 1.841, -2.917], [-1.594, 4.602, -2.917], [-3.188, 1.841, -2.917], [-9.565, 0.0, -2.277], [-6.377, 0.0, -2.277], [-7.971, 2.761, -2.277], [-3.188, 0.0, -2.277], [-4.783, 2.761, -2.277], [0.0, 0.0, -2.277], [-1.594, 2.761, -2.277], [-9.565, 0.0, -0.32], [-6.377, 0.0, -0.32], [-7.971, 2.761, -0.32], [-3.188, 0.0, -0.32], [-4.783, 2.761, -0.32], [0.0, 0.0, -0.32], [-1.594, 2.761, -0.32], [0.0, 1.841, 0.32], [-7.971, -0.92, 0.32], [-9.565, 1.841, 0.32], [-4.783, -0.92, 0.32], [-6.377, 1.841, 0.32], [-1.594, 4.602, 0.32], [-3.188, 1.841, 0.32], [0.0, 1.841, 2.277], [-7.971, -0.92, 2.277], [-9.565, 1.841, 2.277], [-4.783, -0.92, 2.277], [-6.377, 1.841, 2.277], [-1.594, 4.602, 2.277], [-3.188, 1.841, 2.277], [-9.565, 0.0, 2.917], [-6.377, 0.0, 2.917], [-7.971, 2.761, 2.917], [-3.188, 0.0, 2.917], [-4.783, 2.761, 2.917], [0.0, 0.0, 2.917], [-1.594, 2.761, 2.917], [-9.59, -0.018, 4.861], [-6.366, -0.006, 4.867], [-7.974, 2.755, 4.86], [-3.172, -0.002, 4.885], [-4.742, 2.754, 4.859], [-0.016, 0.004, 4.872], [-1.585, 2.767, 4.894], [-0.019, 1.826, 5.558], [-7.984, -0.914, 5.467], [-9.59, 1.826, 5.466], [-4.757, -0.937, 5.51], [-6.343, 1.858, 5.465], [-1.591, 4.599, 5.571], [-3.159, 1.83, 5.556], [-6.338, 1.884, 7.395], [-9.61, 1.799, 7.391], [-8.002, -0.918, 7.421], [-4.78, -0.943, 7.448], [-4.729, 2.769, 8.255], [-0.019, 1.771, 7.526], [-7.984, 2.724, 7.918], [-6.388, 0.031, 7.932], [-9.591, -0.008, 8.089], [-11.162, -2.858, 8.248], [-3.115, 1.818, 7.506], [-3.347, 0.025, 8.382], [-1.572, 2.627, 8.409], [-8.227, 2.617, 9.79], [-6.423, 0.216, 9.824], [-9.75, -0.073, 10.052], [-4.285, 1.452, 10.76], [-5.634, -0.504, 10.769], [-9.361, 2.448, 10.658], [-0.486, 4.202, 10.711], [-1.985, 2.319, 10.636], [-7.909, -1.167, 10.923], [-7.114, 1.584, 11.31], [-3.446, 4.223, 11.164], [-10.962, -1.314, 11.24], [-9.472, 0.656, 11.356], [-2.068, 0.64, 11.337], [-5.724, 3.414, 11.48], [-3.365, 0.529, 12.789], [-10.828, 0.531, 12.793], [-7.087, 3.336, 12.889], [-9.391, 2.481, 12.974], [-5.635, -0.276, 13.07], [-1.952, 2.468, 12.979], [-4.887, 2.466, 13.459], [-1.188, 5.2, 13.402], [-8.621, -0.279, 13.453], [-3.448, 4.394, 13.596], [-7.202, 1.662, 13.669], [-10.923, -1.13, 13.619], [-4.789, 4.286, 15.058], [-1.078, 1.52, 15.006], [-8.522, 1.54, 15.028], [-3.364, 0.703, 15.209], [-10.816, 0.711, 15.194], [-7.096, 3.483, 15.24], [-6.327, 0.7, 15.676], [-2.605, 3.449, 15.668], [-10.056, -2.067, 15.662], [-4.898, 2.639, 15.878], [-1.181, -0.134, 15.844], [-8.632, -0.128, 15.859], [-6.217, 2.527, 17.252], [-2.504, -0.234, 17.241], [-9.953, -0.235, 17.241], [-4.794, -1.046, 17.453], [-1.088, 1.712, 17.428], [-8.511, 1.695, 17.41], [-7.754, -1.069, 17.866], [-4.032, 1.686, 17.915], [-11.493, 1.678, 17.883], [-6.318, 0.865, 18.094], [-2.615, 3.629, 18.09], [-10.072, -1.879, 18.054]]}}], "notes_on_the_results": {"notes": ["in cell 1 one or more of the contact's atoms have at least four N neighbours, as in their nitride, which the mixed layer's thickness can miss; the barrier is that of this reacted interface", "in cell 1 the two interfaces together hold much more N than the semiconductor's formula gives, as the search could add and remove atoms; a real contact with less N to draw on could have another barrier", "the search could add or remove atoms at the chemical potentials given, as if from a reservoir, and the interface energy includes what that gained; had the two crystals been their only source, with pure elements left over, the same cells would give 2.77 J/m², or less if those elements reacted in turn"]}, "run_times": ["structure search with the learned potential PET-MAD, 3 runs (186 to 226 atoms): 963 to 1,322 s each on 16 vCPUs (AMD EPYC).", "r²SCAN relaxation in our DFT code, 2 runs (186 to 226 atoms): 589 to 683 s each on 16 vCPUs (AMD EPYC, Intel Xeon).", "r²SCAN single point in our DFT code (226 atoms): 775 s on 16 vCPUs (AMD EPYC).", "r²SCAN single point in our DFT code (186 atoms): 160 s on 16 vCPUs (Intel Xeon)."]}